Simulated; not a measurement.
{"formula": "Sc2Pt4GaAl", "space_group": "Amm2", "property": "optical response and colour of a metal", "method": {"name": "r²SCAN", "program": "dft", "known_error": "In our tests on 21 metals, its reflectance near 633 nm missed the measured one by 4 percentage points in the median, but by 19 to 28 in copper, TiN and AuAl₂, and in an earlier test by 38 in VN."}, "notes": ["The spectrum is that of independent particles, without local fields or spin–orbit coupling. The free electrons' damping isn't calculated, but taken as 0.1 eV. The transitions between bands are smeared by 0.1 eV, and their lifetimes, which would smooth peaks and dips, are left out.", "A reflectance is a flat surface's at normal incidence, and the colour is that of its mirror reflection in daylight. They and ε are means over polarisations. The film is free-standing and has that mean ε, and the sunlight is AM1.5G. The sphere is far smaller than the wavelength, and a value for a range is a mean over photon energy. The dip is the lowest clear local minimum from 390 to 750 nm, and its place is only rough.", "The lowest plasmon is taken as the first energy at which ε₁ rises through zero with an ε₂ under 2, or under 5 if that zero is sharp. The strongest peak of energy loss can lie far higher. Over 8 eV ε₁ often grazes zero, so the plasmon can be many eV wide, and another zero could have counted. Its energy hasn't been tested against measurement."], "values": {"unscreened_plasma_energy_of_free_electrons_eV": 4.3, "least_unscreened_plasma_energy_over_polarisations_eV": 3.29, "polarisation_of_plasmon_and_onset": "along b", "lowest_plasmon_eV": 12.51, "interband_onset_eV": null, "reflectance_percent": {"450 nm": 46, "550 nm": 50, "633 nm": 50, "650 nm": 51}, "permittivity_at_633_nm": {"ε1": 2.6, "ε2": 18}, "dip_in_reflectance": {"wavelength_nm": 400, "reflectance_percent": 40}, "interband_ε2": {"0.5 eV": 33, "0.75 eV": 27, "1 eV": 15, "1.25 eV": 18, "1.5 eV": 25, "2 eV": 17, "3 eV": 11, "5 eV": 10}, "colour_CIELAB": {"L*": 76, "a*": -1, "b*": 4, "C*": 4}, "sunlight_absorbed_by_an_opaque_piece_percent": 47, "daylight_through_a_10_nm_film_percent": 26, "width_of_hyperbolic_range_eV": 0.0, "absorption_of_a_small_sphere_in_water_um2_per_um3": {"400 to 700 nm": 15, "700 to 1350 nm": 5.9}, "mean_interband_ε2_from_800_to_2500_nm": 23}, "structure": {"cell": {"a": 7.186, "b": 3.454, "c": 10.638}, "sites": [["Sc", "2a", 0, 0, 0], ["Sc", "2b", 0.5, 0, 0.0682], ["Pt", "4c", 0.2059, 0, 0.6614], ["Pt", "4c", 0.2987, 0, 0.4038], ["Ga", "2a", 0, 0, 0.276], ["Al", "2b", 0.5, 0, 0.7934]], "relaxed_in": "r²SCAN", "starting_structure": "a calculated one from the Open Quantum Materials Database"}, "ground_state": {"method": "r²SCAN", "program": "dft", "energy_above_hull_meV_per_atom": 37, "magnetic_order": "none"}, "notes_on_the_results": {"notes": ["The free electrons' plasma energy is 4.30 eV (4.6 along a, 4.8 along b and 3.3 along c). The plasmon is given for light polarised along b, where the crystal conducts best. That polarisation's ε₁ first rises through zero at 1.06 eV, but with an ε₂ of 19 that is too damped to count as a plasmon. The lowest zero that is sharp, or has little loss, is the plasmon at 12.51 eV.", "Up to 8 eV, the mean ε₂ of the transitions between bands has local peaks of 25 at 1.5 eV and 14 at 3.9 eV. For light polarised along b, the ε₂ of the transitions between bands is already over 1 at 0.3 eV, the lowest energy that is looked at, so no onset is given. A clear window, in which it stays under 1 just above the plasmon, is looked for only where the plasmon lies under 5 eV.", "At 633 nm, by axis, ε is 8.2 + 16i along a, −1.7 + 15i along b and 1.2 + 21i along c. Depending on the polarisation, it reflects 45% along a, 52% along b and 54% along c, a contrast of 8 points by the unrounded values.", "The absorption of a small sphere of it in water has no strong, clear peak between 0.5 and 5 eV, but rises to 51 μm² per μm³ by 5 eV. The sphere's plasmon needs ε₁ near −3.5 and a small ε₂.", "From 4.09 eV to 5.56 eV, ε₁ is negative for one polarisation and positive for another, and that is the widest of several such stretches. But to count as hyperbolic it has to be larger in size than ε₂ in both, and no such range is 0.05 eV wide. Within that stretch it comes nearest at 4.40 eV, where ε is 4.4 + 16i along a, 1.3 + 10i along b and −3.3 + 12i along c."]}, "run_times": {"this_property": ["r²SCAN single point with independent-particle optics (8 atoms, 432 k-points, 216-point k-mesh for the optics, 127 bands, k·p interpolation between the k-points): 2.2 min on 4 vCPUs (AMD EPYC)."]}}